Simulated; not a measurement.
{"formula": "Cu2Au4AlSn", "space_group": "R-3m", "property": "electric field gradients and quadrupole couplings", "method": {"name": "r²SCAN", "program": "dft", "known_error": "These runs use's own PAW data, which differ from the ground state's."}, "notes": ["The gradients are for atoms at rest. Vzz is the tensor's principal value of largest size. A coupling is the size of eQVzz/h, for the isotope's tabulated quadrupole moment Q (Stone, IAEA, INDC(NDS)-0833, 2021). A site's number counts its element's sites in the structure's order.", "Spin–orbit coupling is left out, which can move the gradients at and beside Au and Sn. In our tests it moved some heavy elements' by next to nothing, and Bi's in Bi₂Se₃ by over half."], "caution": "Some of these results are doubtful; see the notes after them.", "structure": {"cell": {"a": 4.469, "c": 22.81}, "sites": [["Cu", "6c", 0, 0, 0.2515], ["Au", "6c", 0, 0, 0.1143], ["Au", "6c", 0, 0, 0.3687], ["Al", "3a", 0, 0, 0], ["Sn", "3b", 0, 0, 0.5]], "relaxed_in": "r²SCAN", "starting_structure": "a calculated one from the Alexandria database"}, "values": {"sites": {"Cu": {"Vzz_1e21_V_per_m2": 0.76, "asymmetry": 0.0, "isotope": "63Cu", "quadrupole_coupling_size_MHz": 4.03, "highest_NQR_line_MHz": 2.01}, "Au1": {"Vzz_1e21_V_per_m2": 6.99, "asymmetry": 0.0, "Vzz_axis": "along c (towards a neighbouring Al)", "isotope": "197Au", "quadrupole_coupling_size_MHz": 92.4, "highest_NQR_line_MHz": 46.2}, "Au2": {"Vzz_1e21_V_per_m2": 2.28, "asymmetry": 0.0, "Vzz_axis": "along c (towards a neighbouring Cu)", "isotope": "197Au", "quadrupole_coupling_size_MHz": 30.2, "highest_NQR_line_MHz": 15.1}, "Al": {"Vzz_1e21_V_per_m2": -0.42, "asymmetry": 0.0, "isotope": "27Al", "quadrupole_coupling_size_MHz": 1.5, "highest_NQR_line_MHz": 0.449}, "Sn": {"Vzz_1e21_V_per_m2": 5.97, "asymmetry": 0.0}}}, "ground_state": {"method": "r²SCAN", "program": "dft", "energy_above_hull_meV_per_atom": 71, "magnetic_order": "none"}, "notes_on_the_results": {"notes": ["At Au1, a coarser mesh of k-points changes the gradient by 7%.", "At Au2, a coarser mesh of k-points changes the gradient by 14%.", "By Löwdin's projections in the DFT code, Au1's d orbitals hold 9.69 electrons, and dxy + dx²−y² − (dxz + dyz)/2 − dz² is +0.02, with z along the axis of Vzz; Au2's d orbitals hold 9.69 electrons, and dxy + dx²−y² − (dxz + dyz)/2 − dz² is −0.02, with z along the axis of Vzz. These counts move charge from anions to cations, so they compare only between sites with like neighbours, and to about 0.03 electron. A positive imbalance makes Vzz more positive, but uneven p orbitals, which aren't counted, often outweigh it.", "The gradient at Au1 and Au2 is less sure than the known error says. Those of linear gold(I) were 11 to 38% too small, and those of square-planar gold(III) up to 1.9 mm/s off, most of all where the measured one is near zero.", "At Cu, Al and Sn, a coarser mesh of k-points may change the gradient by up to a quarter, or by 0.04 × 10²¹ V/m² where it is small."]}, "run_times": {"this_property": ["r²SCAN single point with electric field gradients (8 atoms, 2,916 k-points): 66 s on 4 vCPUs (Intel Xeon).", "r²SCAN single point with electric field gradients on a coarser k-mesh as a check (8 atoms, 1,372 k-points): 83 s on 4 vCPUs (Intel Xeon).", "r²SCAN single point (8 atoms, 864 k-points): 28 s on 4 vCPUs (AMD EPYC).", "Together these used 12 vCPU-minutes."]}}